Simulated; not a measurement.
{"material": "amorphous SiO₂/largely crystalline HfO₂ with an oxide layer of 50% Dy and 50% Ti", "family": "dipole layers between amorphous silica and largely crystalline hafnia", "design": {"dopant": "Dy", "codopant": "Ti", "share": 50}, "added_cations_1e14_per_cm2": {"Dy": 3.63, "Ti": 3.63}, "method": "Learned potentials made this structure. NEP89 quenched the two films, and PET-MAD relaxed them, and then, with every mass set to 25 u, melted the middle of the stack at 5000 K, held it at 3200 K for 4.5 ps, cooled it to 1400 K in 9 ps and then to 100 K, and relaxed it. r²SCAN in our DFT code at 500 eV (PAW, Γ point, dipole correction) then relaxed it for up to 12 steps, towards 0.12 eV/Å. Atoms tagged 0 stayed where the potentials put them, and those tagged 2 moved as one body. The undoped stacks' and crystalline oxides' values were calculated beforehand in our DFT code, with the same PAW files. A threshold shift is the vacuum step of a blank, which is the same stack with a layer of HfO₂, less this stack's. The learned potential is poor for open 4f shells, so it melted Y in place of Dy, and only the DFT relaxation tells the two apart. There Dy is trivalent, with its 4f electrons held in the core, so their levels are left out of the gap.", "check_against_measurements": "This method missed its check: for six elements, differences between mean shifts were 0.32 V off, where 0.25 was allowed and predicting no change gives 0.44. That supports a large change's direction, and not its size. The other quantities are unchecked. Measured with Dy alone, in other stacks: about −0.25 V from a 1 nm cap, of which an unknown share reached the interface (Van Elshocht et al., Journal of Vacuum Science and Technology B 27, 209, 2009). Measured with Ti alone, in other stacks: about +0.25 V for 1 nm of its oxide (Maeng et al., Applied Physics Letters 96, 082905, 2010).", "limits": "There is no silicon channel, gate metal or fixed charge, and the layer was put at the interface by hand. The potentials have no explicit long-range electrostatics. PET-MAD's energies favour large dipoles more than r²SCAN's do, so it probably exaggerates differences between layers. The slab's free faces can set its gap. The melt's height is fixed by an assumed volume for each oxide, which the added thickness mostly repeats.", "note": "This is one small glass. Its step scatters from glass to glass by 0.6 to 1.2 V, depending on the layer, so only the mean of many is a prediction. A state's shares are as our DFT code divides it among the atoms, and another division would give other shares.", "caution": "Some of these results are doubtful; see the notes after them.", "zero_of_the_shifts": "The blank only adds HfO₂ to HfO₂, which should shift nothing, yet its vacuum step lies 0.26 ± 0.05 V from that of the stack with no layer, for an unknown cause. So the zero of these shifts is unsure by about that much, and those from the blank were mostly more negative than the measured ones. This layer's mean shift is negative from the blank and positive from the stack with no layer, so the calculation doesn't show which way it moves a threshold.", "threshold_shift_of_all_cells_V": {"mean": -0.219, "standard_error": 0.068, "cells": 127, "mean_from_the_stack_with_no_layer": 0.053}, "r2SCAN": {"vacuum_step_hafnia_less_silica_eV": -1.88, "slab_gap_eV": 3.012, "highest_filled_state_shares": {"O": 0.94, "Si": 0.02, "Hf": 0.0, "Dy": 0.03, "Ti": 0.01}, "lowest_empty_state_shares": {"O": 0.21, "Si": 0.01, "Hf": 0.03, "Dy": 0.01, "Ti": 0.74}, "threshold_shift_V": 0.387, "largest_force_left_eV_per_angstrom": 0.101, "dopants": {"Dy": {"effective_coordination_number": 5.3, "oxygen_bond_angstrom": 2.27, "share_of_its_oxygens_on_Si": 0.8, "share_of_its_oxygens_on_Hf": 0.4}, "Ti": {"effective_coordination_number": 4.12, "oxygen_bond_angstrom": 1.862, "share_of_its_oxygens_on_Si": 0.33, "share_of_its_oxygens_on_Hf": 0.6}}, "Si_O_Si_bridges": 39, "oxygens_on_one_Si": 18, "O_O_bonds": 0}, "HSE06_on_that_structure": {"vacuum_step_hafnia_less_silica_eV": -2.039, "slab_gap_eV": 4.281}, "structure_from_the_learned_potentials": {"cell_angstrom": [10.5, 10.5, 29.0], "elements": "O Si Si O O Si Si O O Si O O Si O O O O O Si O O O O O O O O O Si O O Si O O O Si Si O O O Si O O O Si O O Si O O Si Si Si O Si O O O O Si O O Si Si Si O Si Si O O O O Hf Hf O Hf Hf O O O Hf Hf O O O O O O O O O O Hf O O O Hf Hf Hf O O O O O O Hf O Hf O O O O O O O O O Hf Hf Hf O O O Hf O O O Hf O O Hf Hf Hf O O Hf O O Hf O O Hf O Hf O O O Dy O O O Ti O O O Ti Dy O Dy O O O Ti O Dy Ti", "tags": "1000101111101001001100001010101011101111000010000101110001101010001001101211121122121222121222211212211122211212112222212111111212112122221111221111111111111111111111", "positions_angstrom": [[10.265, 0.159, 9.764], [2.773, 7.508, 6.054], [5.548, 6.995, 6.858], [3.584, 1.217, 7.799], [2.82, 1.585, 10.346], [3.217, 6.475, 8.564], [10.408, 4.637, 10.472], [5.204, 9.687, 15.357], [4.691, 10.228, 9.582], [8.433, 6.351, 14.471], [7.675, 2.636, 9.195], [2.497, 7.604, 7.653], [2.84, 7.488, 13.548], [8.548, 8.969, 5.896], [0.393, 4.509, 6.632], [2.01, 7.935, 12.22], [6.854, 7.806, 7.37], [10.115, 5.268, 8.995], [4.072, 1.208, 9.359], [9.392, 7.072, 13.354], [9.142, 8.653, 8.466], [6.147, 5.694, 6.096], [2.276, 0.732, 5.666], [8.913, 0.657, 7.433], [0.914, 3.37, 10.464], [10.33, 0.14, 5.288], [0.691, 5.888, 11.252], [8.212, 4.478, 7.34], [10.016, 0.48, 11.315], [4.796, 1.503, 5.516], [9.255, 4.247, 11.629], [2.027, 4.667, 6.586], [2.943, 6.702, 10.136], [7.146, 9.104, 13.55], [5.126, 2.331, 9.846], [0.05, 9.358, 8.886], [6.207, 3.441, 9.418], [4.39, 7.142, 13.187], [6.232, 8.273, 10.675], [1.992, 6.264, 14.267], [6.69, 4.342, 6.797], [7.545, 0.778, 5.172], [4.416, 7.71, 5.901], [2.776, 3.269, 6.176], [6.078, 9.876, 10.439], [5.593, 3.934, 7.939], [2.401, 5.958, 5.618], [9.656, 5.201, 7.448], [9.346, 6.672, 6.837], [5.904, 0.19, 11.804], [8.824, 0.057, 5.901], [1.797, 2.286, 11.358], [1.566, 7.254, 10.84], [0.814, 8.265, 9.852], [1.202, 10.078, 5.994], [2.55, 5.073, 8.074], [4.798, 6.534, 8.218], [2.195, 3.102, 12.743], [6.294, 4.683, 10.433], [6.364, 1.635, 5.929], [7.205, 2.664, 13.085], [6.475, 1.238, 7.512], [8.62, 2.815, 12.408], [3.366, 1.736, 6.283], [7.773, 1.135, 8.495], [0.888, 9.844, 7.584], [4.674, 6.215, 17.532], [8.456, 7.984, 7.162], [6.737, 3.186, 5.684], [0.893, 1.063, 11.919], [7.363, 10.482, 9.565], [1.851, 8.677, 5.4], [4.672, 3.903, 19.746], [4.629, 2.309, 23.402], [6.297, 10.186, 20.109], [8.818, 3.382, 19.554], [1.138, 9.166, 19.367], [2.878, 1.16, 23.826], [1.427, 0.852, 15.006], [8.427, 4.524, 17.936], [2.875, 10.226, 22.298], [6.381, 10.225, 22.297], [1.179, 5.452, 17.342], [4.628, 3.562, 21.82], [3.978, 3.569, 15.158], [6.38, 8.852, 23.767], [9.878, 8.851, 23.778], [8.139, 8.814, 21.815], [4.761, 9.972, 17.956], [2.876, 6.413, 23.827], [1.134, 7.244, 19.311], [4.628, 0.837, 22.011], [9.876, 4.971, 22.303], [8.128, 6.09, 22.007], [6.379, 1.16, 23.825], [2.862, 4.721, 20.135], [8.065, 9.149, 19.684], [4.628, 7.559, 23.399], [1.888, 7.199, 16.294], [1.12, 8.813, 21.815], [8.13, 3.564, 21.818], [0.151, 3.407, 18.685], [6.593, 7.678, 19.782], [2.924, 9.786, 20.119], [1.127, 0.84, 22.01], [2.875, 4.972, 22.305], [4.627, 6.087, 22.012], [1.062, 5.295, 19.389], [7.684, 1.89, 19.16], [6.38, 3.601, 23.773], [9.555, 2.155, 16.424], [8.13, 0.84, 22.007], [3.218, 1.619, 16.6], [9.875, 9.892, 20.226], [1.127, 3.562, 21.823], [2.874, 8.852, 23.767], [6.378, 6.412, 23.826], [8.13, 2.307, 23.4], [6.378, 4.973, 22.302], [7.528, 6.203, 18.766], [4.629, 8.812, 21.815], [6.484, 4.782, 20.024], [0.111, 7.773, 15.896], [9.309, 8.982, 16.743], [2.445, 8.83, 17.35], [6.008, 1.875, 16.404], [9.69, 5.209, 20.221], [8.13, 7.559, 23.398], [7.701, 9.911, 17.788], [9.874, 3.599, 23.776], [3.425, 10.125, 16.077], [6.31, 0.856, 18.141], [1.125, 7.56, 23.399], [4.819, 2.254, 18.778], [9.875, 6.408, 23.827], [9.878, 10.221, 22.3], [9.878, 1.156, 23.828], [1.126, 6.088, 22.011], [4.679, 8.829, 19.603], [9.284, 10.222, 14.998], [4.46, 4.606, 17.791], [10.221, 4.018, 16.709], [2.878, 3.602, 23.778], [1.127, 2.306, 23.405], [4.005, 6.695, 16.168], [8.859, 7.66, 18.458], [8.897, 1.625, 11.351], [0.544, 4.742, 13.543], [6.273, 6.44, 17.246], [1.065, 3.495, 15.276], [9.316, 5.128, 15.108], [10.244, 1.43, 14.964], [0.133, 9.876, 17.797], [7.0, 6.073, 13.739], [3.842, 1.056, 14.06], [4.514, 2.868, 16.72], [5.992, 6.444, 11.665], [8.063, 7.595, 15.507], [6.033, 0.787, 13.739], [9.799, 2.665, 13.561], [2.719, 8.596, 14.751], [4.184, 7.015, 18.835], [2.72, 2.324, 14.542], [9.597, 9.701, 12.188], [5.799, 7.671, 14.978], [8.86, 8.899, 13.624]]}, "structure_after_r2SCAN": {"cell_angstrom": [10.5, 10.5, 29.0], "elements": "O Si Si O O Si Si O O Si O O Si O O O O O Si O O O O O O O O O Si O O Si O O O Si Si O O O Si O O O Si O O Si O O Si Si Si O Si O O O O Si O O Si Si Si O Si Si O O O O Hf Hf O Hf Hf O O O Hf Hf O O O O O O O O O O Hf O O O Hf Hf Hf O O O O O O Hf O Hf O O O O O O O O O Hf Hf Hf O O O Hf O O O Hf O O Hf Hf Hf O O Hf O O Hf O O Hf O Hf O O O Dy O O O Ti O O O Ti Dy O Dy O O O Ti O Dy Ti", "tags": "1000101111101001001100001010101011101111000010000101110001101010001001101211121122121222121222211212211122211212112222212111111212112122221111221111111111111111111111", "positions_angstrom": [[10.343, 0.22, 9.715], [2.773, 7.508, 6.054], [5.548, 6.995, 6.858], [3.584, 1.217, 7.799], [2.876, 1.617, 10.333], [3.217, 6.475, 8.564], [10.483, 4.689, 10.442], [5.409, 9.988, 15.204], [4.72, 10.218, 9.542], [8.614, 6.548, 14.388], [7.703, 2.635, 9.186], [2.497, 7.604, 7.653], [2.992, 7.682, 13.493], [8.548, 8.969, 5.896], [0.393, 4.509, 6.632], [2.106, 8.037, 12.168], [6.854, 7.806, 7.37], [10.115, 5.268, 8.995], [4.111, 1.209, 9.341], [9.6, 7.186, 13.252], [9.142, 8.653, 8.466], [6.147, 5.694, 6.096], [2.276, 0.732, 5.666], [8.913, 0.657, 7.433], [0.975, 3.421, 10.407], [10.33, 0.14, 5.288], [0.778, 5.934, 11.226], [8.212, 4.478, 7.34], [10.144, 0.559, 11.267], [4.796, 1.503, 5.516], [9.307, 4.344, 11.548], [2.027, 4.667, 6.586], [2.983, 6.726, 10.132], [7.392, 9.34, 13.45], [5.175, 2.319, 9.833], [0.05, 9.358, 8.886], [6.238, 3.444, 9.405], [4.535, 7.314, 13.12], [6.284, 8.283, 10.654], [2.16, 6.487, 14.272], [6.69, 4.342, 6.797], [7.545, 0.778, 5.172], [4.416, 7.71, 5.901], [2.776, 3.269, 6.176], [6.095, 9.877, 10.414], [5.593, 3.934, 7.939], [2.401, 5.958, 5.618], [9.656, 5.201, 7.448], [9.346, 6.672, 6.837], [5.881, 0.214, 11.758], [8.824, 0.057, 5.901], [1.885, 2.386, 11.319], [1.628, 7.317, 10.825], [0.827, 8.276, 9.837], [1.202, 10.078, 5.994], [2.55, 5.073, 8.074], [4.798, 6.534, 8.218], [2.322, 3.28, 12.636], [6.339, 4.691, 10.409], [6.364, 1.635, 5.929], [7.325, 2.848, 13.013], [6.475, 1.238, 7.512], [8.752, 2.944, 12.363], [3.366, 1.736, 6.283], [7.773, 1.135, 8.495], [0.888, 9.844, 7.584], [4.95, 6.645, 17.372], [8.456, 7.984, 7.162], [6.737, 3.186, 5.684], [0.978, 1.183, 11.925], [7.395, 10.49, 9.574], [1.851, 8.677, 5.4], [4.995, 4.338, 19.529], [4.96, 2.814, 23.183], [6.614, 10.646, 19.908], [8.983, 3.863, 19.44], [1.466, 9.581, 19.114], [3.209, 1.665, 23.607], [1.716, 1.098, 14.952], [8.688, 4.955, 17.745], [3.207, 10.731, 22.08], [6.712, 10.73, 22.078], [1.405, 5.717, 17.164], [4.959, 4.067, 21.601], [4.174, 3.94, 14.955], [6.712, 9.357, 23.548], [10.21, 9.356, 23.559], [8.47, 9.319, 21.597], [5.06, 10.393, 17.774], [3.207, 6.918, 23.608], [1.467, 7.63, 18.962], [4.96, 1.342, 21.792], [10.207, 5.476, 22.084], [8.459, 6.594, 21.788], [6.71, 1.665, 23.606], [3.19, 5.168, 19.916], [8.391, 9.611, 19.476], [4.959, 8.064, 23.18], [2.091, 7.541, 16.263], [1.451, 9.318, 21.597], [8.462, 4.069, 21.6], [0.342, 3.769, 18.604], [6.917, 8.129, 19.585], [3.232, 10.226, 19.902], [1.458, 1.345, 21.791], [3.206, 5.478, 22.086], [4.958, 6.592, 21.794], [1.344, 5.664, 19.196], [7.907, 2.367, 18.979], [6.711, 4.106, 23.554], [9.775, 2.394, 16.336], [8.462, 1.345, 21.788], [3.481, 2.017, 16.469], [10.208, 10.344, 20.006], [1.458, 4.067, 21.604], [3.205, 9.357, 23.548], [6.709, 6.916, 23.607], [8.462, 2.812, 23.182], [6.709, 5.478, 22.083], [7.83, 6.671, 18.53], [4.96, 9.317, 21.597], [6.841, 5.217, 19.808], [0.361, 8.136, 15.73], [9.585, 9.386, 16.557], [2.688, 9.259, 17.203], [6.25, 2.277, 16.196], [9.983, 5.71, 20.01], [8.461, 8.064, 23.179], [8.003, 10.365, 17.592], [10.205, 4.104, 23.558], [3.614, 10.498, 15.841], [6.578, 1.278, 17.933], [1.456, 8.065, 23.181], [5.1, 2.681, 18.597], [10.206, 6.913, 23.609], [10.21, 10.726, 22.082], [10.209, 1.661, 23.609], [1.457, 6.593, 21.793], [4.998, 9.277, 19.41], [9.54, 10.521, 14.787], [4.788, 5.026, 17.587], [10.425, 4.255, 16.623], [3.209, 4.107, 23.559], [1.458, 2.811, 23.186], [4.209, 7.1, 16.045], [9.175, 8.11, 18.27], [8.993, 1.668, 11.393], [0.675, 5.006, 13.472], [6.53, 6.901, 17.042], [1.249, 3.689, 15.155], [9.501, 5.337, 15.036], [10.52, 1.707, 14.879], [0.396, 10.304, 17.574], [7.171, 6.272, 13.682], [4.052, 1.347, 13.974], [4.768, 3.268, 16.515], [6.076, 6.456, 11.637], [8.317, 7.859, 15.361], [6.224, 0.976, 13.606], [9.95, 2.898, 13.496], [2.907, 8.87, 14.61], [4.496, 7.435, 18.69], [2.934, 2.642, 14.436], [9.814, 9.7, 12.042], [6.015, 7.975, 14.807], [9.094, 9.05, 13.54]]}, "notes_on_the_results": {"known_limit": "Where our DFT code holds a lanthanide's 4f shell in the core, it uses pslibrary's PAW files with an added f projector. That projector was set by agreement with VASP, so a repeat in VASP isn't wholly independent. "}, "run_times": ["melt and quench of 2 cells with the learned potential PET-MAD, 64 runs (166 atoms): 2,446 to 5,198 s each on 4 vCPUs (AMD EPYC, Intel Xeon).", "r²SCAN relaxation in our DFT code, 127 runs (166 atoms): 114 to 1,018 s each on 16 vCPUs (AMD EPYC, Intel Xeon).", "HSE06 single point in our DFT code, 4 runs (166 atoms): 541 to 1,932 s each on 16 vCPUs (AMD EPYC, Intel Xeon)."]}